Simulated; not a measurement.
{"formula": "Ca2NiAsN", "space_group": "P4/mmm", "property": "relaxed structure and formation energy", "method": {"name": "r²SCAN", "program": "dft", "known_error": "On compounds other than oxides and halides in our tests, it missed measured formation enthalpies by 0.06 eV per atom and volumes by 1.6% on average. Its competing phases and elements may have used any of our builds. Put on one zero, their energies agreed within 0.13 meV per atom in nine of ten, but about one magnetic run in fifty ended in another state."}, "notes": ["A learned potential took the relaxation's first steps, and DFT finished it. No distortion of lower symmetry was looked for, except any that an order of spins or orbitals brings, so the crystal may be unstable against one.", "The hull is built from a list of measured and predicted phases of these elements, in the same method. Most of those were relaxed by a learned potential and then loosely by DFT, which in a few left the potential's cell as it was.", "In our tests the cohesive energies of 22 transition metals missed by 0.4 eV per atom on average, and a compound carries its elements' errors in proportion.", "The states at the Fermi level are averaged over about 0.1 eV.", "Our list of phases has no other structure of this formula, so none was compared."], "caution": "Some of these results are doubtful; see the notes after them.", "values": {"formation_energy_eV_per_atom": -0.902, "energy_above_hull_meV_per_atom": 73, "cohesive_energy_eV_per_atom": 4.2, "band_gap_eV": 0.0, "states_at_fermi_level_per_eV_per_atom": 0.4, "unenhanced_sommerfeld_coefficient_mJ_per_K2_per_mol_of_atoms": 0.95, "density_g_per_cm3": 4.16, "volume_Å3_per_atom": 18.19, "magnetic_order": "ferromagnetic", "kind_of_order_is_decided_in_this_method": false, "net_moment_μB_per_formula_unit": 0.1, "dimensions_of_bonding": 3, "is_polar": false, "nearest_neighbours_Å": {"Ni–N": 1.74, "Ca–N": 2.55, "Ca–As": 3.09}, "neighbours": {"Ca": "2 N at 2.55 Å (180° apart), 4 Ni at 3.09 Å and 4 As at 3.09 Å [CaN₂As₄ octahedron, angles 69 to 111°]", "Ni": "2 N at 1.74 Å (180° apart)", "As": "8 Ca at 3.09 Å", "N": "2 Ni at 1.74 Å (180° apart) and 4 Ca at 2.55 Å"}, "shortest_distances_of_other_pairs_Å": {"Ca–Ca": 3.49, "Ni–Ni": 3.49}, "lowest_mixture_of_other_formulas": [{"formula": "CaNiN", "space_group": "P4_2/mmc", "share_of_atoms": 0.45, "formation_energy_eV_per_atom": -0.76, "structure_is_from": "the Materials Project"}, {"formula": "Ca4As3", "space_group": "Pbam", "share_of_atoms": 0.35, "formation_energy_eV_per_atom": -1.372, "structure_is_from": "the Materials Project"}, {"formula": "CaNiAsN", "space_group": "P4/nmm", "share_of_atoms": 0.2, "formation_energy_eV_per_atom": -0.764, "structure_is_by_analogy": true}], "energy_above_that_mixture_meV_per_atom": 73}, "structure": {"cell": {"a": 5.108, "c": 3.487}, "sites": [["Ca", "2e", 0, 0.5, 0.5], ["Ni", "1a", 0, 0, 0], ["As", "1c", 0.5, 0.5, 0], ["N", "1b", 0, 0, 0.5]], "relaxed_in": "r²SCAN", "before_relaxation": {"source": "a calculated one from the Alexandria database", "space_group": "P4/mmm", "cell": {"a": 5.11, "c": 3.535}, "sites": [["Ca", "2e", 0, 0.5, 0.5], ["Ni", "1a", 0, 0, 0], ["As", "1c", 0.5, 0.5, 0], ["N", "1b", 0, 0, 0.5]]}}, "notes_on_the_results": {"notes": ["Its moments are too faint for the states to be ranked, so the kind of order isn't decided.", "Through its 4 As and 2 N, Ca shares faces with 4 Ca, edges with 4 Ca, and corners with 14 Ca (Ca–As/N–Ca 109 to 180°). That count leaves out Ni.", "The formation energy is relative to fcc Ca, ferromagnetic fcc Ni, black As (not its usual form) and N₂ molecules.", "DFT often gives a metal weak moments that the real one lacks, so this one's may not be real."]}, "run_times": {"relaxation_and_ground_state": ["The learned potential PET-OMat, first guess at the structure, which DFT may not use (5 atoms): 14 s on 4 vCPUs (AMD EPYC).", "r²SCAN single point, 13 runs: from 7 s (5 atoms, 175 k-points, spin-polarised) to 19 s (10 atoms, 256 k-points, spin-polarised, light settings) on 4 vCPUs (AMD EPYC), summing to 2.8 min.", "r²SCAN relaxation, 2 runs (5 atoms, 432 k-points, spin-polarised, 5 steps): 16 to 21 s each on 4 vCPUs (AMD EPYC).", "r²SCAN relaxation (5 atoms, 980 k-points, spin-polarised, 4 steps): 12 s on 16 vCPUs (AMD EPYC).", "r²SCAN single point with band energies (5 atoms, 980 k-points, bands at 228 k-points, spin-polarised): 9 s on 16 vCPUs (AMD EPYC).", "Together these used 20 vCPU-minutes."]}}